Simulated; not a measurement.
{"formula": "CaBiO3", "space_group": "P2_1/c", "property": "Seebeck coefficient against doping and temperature", "of": {"carriers": "holes"}, "method": {"name": "Boltzmann equation at a constant relaxation time, on HSE06's bands with spin–orbit coupling, as our own script fitted them to its levels and r²SCAN's", "program": "The DFT code and BoltzTraP2 26.3.1", "known_error": "In our tests on 16 doped crystals with gaps under 1 eV in r²SCAN, it missed 66 measured coefficients by 20 μV/K in the median, and nine in ten by under 70. Our checks add no k-points between the lines that a note describes, so a value can occasionally be off by several times what they show, above all where many bands cross near an edge, as in a supercell."}, "notes": ["Each mass is that of one parabolic band with as many holes and the same conductivity or Seebeck coefficient.", "While one sign of carrier conducts, the coefficient depends on how the relaxation time changes with energy, and not on its length. The second set of values has scattering in proportion to the density of states, which in doped crystals missed measurements by more, nearly always falling short, and sometimes had the wrong sign.", "The highest power factor is sought among the dopings of 10¹⁷ to 10²¹ per cm³ that give the coefficient the carriers' own sign, and leave the Fermi level within 0.5 eV of the gap.", "Doping only moves the Fermi level in the static crystal's bands, which is crude at 10²¹ per cm³. Phonon drag and polarons are left out, and whether the crystal can be so doped or so heated isn't calculated.", "The remaining notes are on the crystal's structure and ground state.", "With spin–orbit coupling a gap in r²SCAN is usually too narrow, so it needn't be nearer the real one than the gap without."], "caution": "Some of these results are doubtful; see the notes after them.", "structure": {"cell": {"a": 5.744, "b": 6.015, "c": 10.08, "beta": 124.4}, "sites": [["Ca", "4e", 0.2279, 0.0565, 0.7443], ["Bi", "2a", 0, 0, 0], ["Bi", "2d", 0.5, 0, 0.5], ["O", "4e", 0.1396, 0.1805, 0.4396], ["O", "4e", 0.2457, 0.7087, 0.4212], ["O", "4e", 0.397, 0.0693, 0.265]], "relaxed_in": "r²SCAN", "starting_structure": "a calculated one from the Materials Project"}, "values": {"net_doping_per_cm3": [1e+18, 1e+19, 1e+20, 1e+21], "seebeck_coefficient_microvolt_per_K": {"300 K": [625, 427, 229, 55], "600 K": [688, 489, 291, 106], "900 K": [725, 528, 330, 140]}, "seebeck_coefficient_with_scattering_by_density_of_states_microvolt_per_K": {"300 K": [619, 420, 221, 37], "600 K": [668, 470, 270, 73], "900 K": [690, 500, 301, 104]}, "seebeck_coefficient_by_axis_microvolt_per_K": {"best conducting": {"300 K": [626, 427, 229, 55], "600 K": [687, 489, 291, 104], "900 K": [724, 527, 329, 137]}, "second": {"300 K": [624, 426, 227, 50], "600 K": [681, 483, 284, 93], "900 K": [712, 516, 318, 122]}, "third": {"300 K": [null, null, null, null], "600 K": [null, null, null, 268], "900 K": [883, 693, 492, 267]}}, "conductivity_over_relaxation_time_1e18_per_ohm_m_s": {"300 K": [0.027, 0.27, 2.6, 24], "600 K": [0.025, 0.25, 2.5, 22], "900 K": [0.022, 0.22, 2.2, 20]}, "conductivity_over_relaxation_time_by_axis_1e18_per_ohm_m_s": {"best conducting": {"300 K": [0.047, 0.47, 4.7, 42], "600 K": [0.044, 0.44, 4.4, 39], "900 K": [0.04, 0.4, 3.9, 35]}, "second": {"300 K": [0.032, 0.32, 3.2, 28], "600 K": [0.029, 0.29, 2.9, 25], "900 K": [0.025, 0.25, 2.5, 21]}, "third": {"300 K": [null, null, null, null], "600 K": [null, null, null, 2.4], "900 K": [0.0024, 0.023, 0.25, 3.7]}}, "undoped_seebeck_coefficient_microvolt_per_K": {"900 K": -240}, "undoped_seebeck_coefficient_with_scattering_by_density_of_states_microvolt_per_K": {"900 K": -678}, "undoped_seebeck_coefficient_by_axis_microvolt_per_K": {"best conducting": {"900 K": -59}, "second": {"900 K": -296}, "third": {"900 K": -726}}, "undoped_conductivity_over_relaxation_time_1e18_per_ohm_m_s": {"900 K": 0.0013}, "undoped_conductivity_over_relaxation_time_by_axis_1e18_per_ohm_m_s": {"best conducting": {"900 K": 0.0019}, "second": {"900 K": 0.0016}, "third": {"900 K": 0.00052}}, "undoped_carriers_of_each_sign_per_cm3": {"900 K": 2.1e+16}, "fermi_level_below_the_valence_band_top_eV": {"300 K": [-0.14, -0.07, -0.01, 0.12], "600 K": [-0.31, -0.19, -0.07, 0.11], "900 K": [-0.5, -0.32, -0.14, 0.09]}, "conductivity_mass_in_electron_masses": {"300 K": [1.1, 1.1, 1.1, 1.2], "600 K": [1.1, 1.1, 1.1, 1.3], "900 K": [1.3, 1.3, 1.3, 1.4]}, "seebeck_mass_in_electron_masses": {"300 K": [2.8, 2.8, 2.6, 1.9], "600 K": [2.3, 2.2, 2.2, 1.9], "900 K": [2.0, 2.0, 2.0, 1.8]}, "highest_power_factor_over_relaxation_time_1e10_W_per_m_K2_s": {"300 K": 15, "600 K": 29, "900 K": 41}, "doping_at_that_power_factor_per_cm3": {"300 K": 2e+20, "600 K": 4e+20, "900 K": 7e+20}, "seebeck_coefficient_at_that_power_factor_microvolt_per_K": {"300 K": 170, "600 K": 169, "900 K": 173}, "gap_of_these_bands_eV": 1.44}, "ground_state": {"method": "r²SCAN", "program": "dft", "energy_above_hull_meV_per_atom": 20, "magnetic_order": "none"}, "notes_on_the_results": {"notes": ["The bands are r²SCAN's, corrected by a fit to HSE06's own levels at 38 k-points. Near the edges the fit misses a point that is left out of it by about 5 meV, on average.", "The bands have a gap of 1.44 eV, against a gap of 0.93 eV in r²SCAN with spin–orbit coupling.", "Within 0.3 eV of their top, the valence bands have maxima at the zone-boundary point k = (0.5, 0.5, −0.5) (one valley, shared by 2 bands). Here k is in the reciprocal axes of the conventional cell. Valleys with a barrier of under 15 meV between them count as one. Where two bands cross, the interpolation can make the crossing look like a valley.", "The sums count the calculated bands' states within 1.2 eV of the band edges, with BoltzTraP2's limit on the Fermi function's argument (fd._FD_XMAX) set to 60. For the second set, our script finds the mean squared velocity at each energy in bins of 0.005 meV, on up to eight randomly shifted k-meshes.", "BoltzTraP2 interpolated the bands from 1,795 k-points that symmetry leaves distinct, and misses further points near the edges by about 1 meV. The crystal's lattice planes lie up to 8.3 Å apart, so each k-point near a band edge was put on a line of 16 across the zone, at right angles to those planes. As a check, the sums were repeated with lines of half as many, and with a Fourier series that is smoother from one line to the next, each time with other random shifts. That changes the given tables of Seebeck coefficients and conductivities by 4% or less, with a coefficient's size taken as at least 86 μV/K and at most 500. Any that it changes by over 5%, or doesn't give, is null, as is an axis's coefficient wherever its conductivity is. So is any mass or power factor that rests on one, or itself changes by over 10%, or whose best doping isn't settled. The values along an axis are null wherever it conducts under 2% as well as the best, since the fit's errors of a few meV can exceed the bands' own dispersion along it.", "The undoped values hang on the gap, and the coefficient above all on the assumption that electrons and holes have the same relaxation time. At 900 K they hold only for a perfect crystal, since a real one's defects can outnumber so few carriers. At 300 and 600 K so few carriers cross the gap that they aren't given.", "The values without an axis are for grains of all orientations side by side. In so low a symmetry the axes are the conductivity's principal ones, which are found anew at each doping and temperature. It can conduct under 5% as well along the third as it does at best, so the coefficient there is of little use, and a few carriers of the other sign can set it.", "The remaining notes are on the crystal's structure and ground state.", "The crystal lies 20 meV per atom above another structure of this formula, one from OQMD in space group R3.", "At its size, the gap in r²SCAN is typically 20 to 40% too narrow, by our tests, and can be under half the real one."]}, "run_times": {"this_property": ["r²SCAN+SOC single point with band energies, 24 runs (20 atoms, 36 k-points): from 16 s (bands at 8 k-points) to 2.5 min (bands at 92 k-points) on 16 vCPUs, summing to 31 min.", "Gaussian-process model of a hybrid's correction to the bands, 3 runs: 1 to 2 s each on 4 vCPUs (AMD EPYC), summing to 5 s.", "HSE06+SOC single point with band energies, 3 runs (20 atoms, 18 k-points, light settings): from 1.9 min (bands at 9 k-points) to 2.0 min (bands at 12 k-points) on 32 vCPUs (AMD EPYC), summing to 5.7 min.", "BoltzTraP2, band interpolation and Boltzmann transport, 3 runs (20 atoms, 4 bands): from 12 s (906 irreducible k-points) to 22 s (1,795 irreducible k-points) on 4 vCPUs (AMD EPYC), summing to 54 s.", "BoltzTraP2, band interpolation and search for valleys (20 atoms, 4 bands, 413 irreducible k-points): 5 s on 4 vCPUs (AMD EPYC).", "Together these used 11 vCPU-hours."]}}